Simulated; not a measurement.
{"formula": "HgCdO2", "space_group": "C2/m", "property": "core-level shift in X-ray photoemission", "of": {"line": "Cd 3d", "reference": "cadmium, in space group 194"}, "method": {"name": "r²SCAN without spin–orbit coupling, with a core electron taken out of one atom in a supercell of 60 atoms, and the valence electrons relaxed (ΔSCF). Our own script subtracts the reference crystal's result", "program": "VASP 6.6.1, with our DFT code and pydefect 0.10.1 for a charged supercell's images", "known_error": "In our tests on 16 lines of oxides with a gap, 11 shifts were 0.4 to 1.5 eV above the measured ones, by 1.1 on average, and the others, which were Ti's and those of the narrow-gap Bi₂O₂Se, were up to 0.8 below them."}, "notes": ["The hole leaves the supercell charged. The screening part includes a correction of +0.41 eV for its periodic images, with the electrons' permittivity of 4.6 to 6.3 that our DFT code gives in r²SCAN.", "Counted from the valence band's top, as the known error's measurements of such crystals are too, a shift tells as much of that top as of the atom's charge. Counted from the Fermi level, as most spectra are, the line would lie higher by up to that top's real distance from the conduction band. The top is r²SCAN's, whose error differs between kinds of state, so a small shift between two crystals with unlike tops may be the functional's.", "A positive shift is a higher binding energy than the reference's. The initial-state part is from the level's depth in the ground state, and the screening part is positive where the hole is screened less well than in the reference. Satellites, vibrations and surfaces are left out.", "The level's depth is from the crystal's own cell, and the screening part from two runs of the supercell with the same settings, with the hole and without. There the hole's atom is a species of its own, and the others may have softer PAW files.", "The reference was calculated at its measured structure.", "The remaining notes are on the crystal's structure and ground state.", "The gap of an oxide of Zn, Cd, In or tetravalent Sn in r²SCAN is often half the real one."], "structure": {"cell": {"a": 6.036, "b": 3.473, "c": 6.241, "beta": 99.71}, "sites": [["Hg", "2a", 0, 0, 0], ["Cd", "2d", 0, 0.5, 0.5], ["O", "4i", 0.1336, 0, 0.3123]], "relaxed_in": "r²SCAN", "starting_structure": "a calculated one from the Materials Project"}, "values": {"binding_energy_from_the_valence_band_top_eV": 403.0, "binding_energy_shift_eV": -2.2, "initial_state_part_eV": -3.89, "screening_part_eV": 1.68, "counted_from": "the valence band's top", "reference_counted_from": "the Fermi level"}, "ground_state": {"method": "r²SCAN", "program": "our DFT code", "energy_above_hull_meV_per_atom": 0, "magnetic_order": "none"}, "run_times": {"this_property": ["Our DFT code, r²SCAN DFPT permittivity and Born charges with their ground state (4 atoms, 500 k-points, 500-point k-mesh for the density and further k-points of its own for the field's response): 35 s on 16 vCPUs (AMD EPYC).", "pydefect, image-charge correction: 2 s on 4 vCPUs (AMD EPYC).", "Its runs, timed or not, include those on its reference."]}}